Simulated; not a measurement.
{"formula": "SnS", "space_group": "I4/m", "property": "relaxed structure and formation energy", "method": {"name": "r²SCAN+rVV10", "program": "dft"}, "notes": ["A learned potential took the relaxation's first steps, and DFT finished it. No distortion of lower symmetry was looked for, except any that an order of spins or orbitals brings, so the crystal may be unstable against one.", "The values with spin–orbit coupling rest on a further run, with no atom moved. All the others leave it out.", "The hull is built from a list of measured and predicted phases of these elements, in the same method. Most of those were relaxed by a learned potential and then loosely by DFT, which in a few left the potential's cell as it was.", "The formation energy is relative to grey Sn and orthorhombic S₈."], "caution": "Some of these results are doubtful; see the notes after them.", "structure": {"cell": {"a": 11.189, "c": 3.728}, "sites": [["Sn", "8h", 0.1028, 0.2187, 0], ["S", "8h", 0.1359, 0.6634, 0]], "relaxed_in": "r²SCAN+rVV10", "before_relaxation": {"source": "a calculated one from the Alexandria database", "space_group": "I4/m", "cell": {"a": 11.416, "c": 3.806}, "sites": [["Sn", "8h", 0.1049, 0.2204, 0], ["S", "8h", 0.137, 0.6656, 0]]}}, "values": {"formation_energy_eV_per_atom": -0.41, "energy_above_hull_meV_per_atom": 112, "cohesive_energy_eV_per_atom": 3.68, "band_gap_eV": 0.99, "gap_is_direct": false, "least_direct_gap_eV": 1.53, "density_g_per_cm3": 4.29, "volume_Å3_per_atom": 29.17, "magnetic_order": "none", "formation_energy_with_spin_orbit_eV_per_atom": -0.401, "band_gap_with_spin_orbit_eV": 0.98, "least_direct_gap_with_spin_orbit_eV": 1.51, "dimensions_of_bonding": 3, "is_polar": false, "nearest_neighbours_Å": {"Sn–S": 2.57}, "neighbours": {"Sn": "4 S (2 at 2.57, 1 at 2.78 and 1 at 2.98 Å) [SnS₄, all to one side, with angles of 87, 88, 93 and 173°]", "S": "4 Sn (2 at 2.57, 1 at 2.78 and 1 at 2.98 Å)"}, "shortest_distances_of_other_pairs_Å": {"Sn–Sn": 3.73}, "lowest_mixture_of_other_formulas": [{"formula": "Sn2S3", "space_group": "Pnma", "share_of_atoms": 0.833, "formation_energy_eV_per_atom": -0.523, "structure_is_from": "the Materials Project"}, {"formula": "Sn", "share_of_atoms": 0.167}], "energy_above_that_mixture_meV_per_atom": 26}, "measured": ["Measured on SnS (orthorhombic, Pnma): band gap 1.08 eV.", "Measured on SnS (α, herzenbergite): band gap 1.1 eV (bulk).", "Measured on SnS (orthorhombic, Pnma): band gap 1.09 eV (300 K, direct).", "Measured on SnS (Pnma): cohesive energy 682 kJ/mol, or 3.53 eV per atom (heats of formation).", "Measured on SnS (Pnma): cohesive energy 682 kJ/mol (heats of formation).", "Measured on SnS (orthorhombic, Pnma): density 5.08 g/cm³.", "Measured on SnS (orthorhombic, Pnma): density 5.22 g/cm³ (298 K).", "Measured on SnS (herzenbergite, Pnma): density 5.22 g/cm³.", "Measured on SnS (Pnma): formation enthalpy -105 kJ/mol.", "Measured on SnS (Pnma): formation enthalpy -100 kJ/mol.", "Measured on SnS (Pnma): formation enthalpy -100 kJ/mol (298 K).", "Measured on SnS (orthorhombic, Pnma): smallest direct gap 1.3 eV.", "Measured on SnS (orthorhombic, Pnma): smallest direct gap 1.3 eV (bulk).", "Measured on SnS (orthorhombic layered Pmcn, Pnma): smallest direct gap 1.29 eV (300 K, polarised photoluminescence).", "Measured on SnS (Pnma): volume 24.19 Å³/atom (diffraction).", "Measured on SnS (Pnma): volume 24.54 Å³/atom (diffraction).", "Measured on SnS (Pnma): volume 24.31 Å³/atom (diffraction)."], "notes_on_the_results": {"notes": ["Through its 4 S, Sn shares edges with 2 Sn, and corners with 8 Sn (Sn–S–Sn 83 to 133°).", "The crystal lies 112 meV per atom above another structure of this formula, a measured one (COD 8104281) in space group Pnma. That structure has a formation energy of −0.522 eV per atom and 24.6 Å³ per atom, and is listed with 8 atoms in its primitive cell. On its own mesh of k-points, that structure's gap is 1.1 eV in r²SCAN+rVV10.", "No moments survive from a start with parallel spins.", "The band gap is indirect, from Γ to a point near k = (0.4, 0.14, 0.41). The least direct gap lies at a point near k = (0.39, 0.1, 0.34). Here k is in the reciprocal axes of the conventional cell.", "At its size, the gap in r²SCAN+rVV10 is typically 20 to 40% too narrow, by our tests, and can be under half the real one."], "on_the_method": {"known_error": "On compounds with a large volume per atom in our tests, it missed measured formation enthalpies by 0.06 eV per atom and volumes by 1.7% on average. Its competing phases and elements may have used any of our builds. Put on one zero, their energies agreed within 0.13 meV per atom in nine of ten, but about one magnetic run in fifty ended in another state."}}, "run_times": {"relaxation_and_ground_state": ["The learned potential PET-MAD, first guess at the structure, which DFT may not use (8 atoms): 12 s on 4 vCPUs (AMD EPYC).", "r²SCAN+rVV10 single point, 2 runs (8 atoms): 4 s (24 k-points) and 7 s (48 k-points, spin-polarised) on 4 vCPUs (AMD EPYC).", "r²SCAN+rVV10 relaxation (8 atoms, 48 k-points, 9 steps): 10 s on 4 vCPUs (AMD EPYC).", "r²SCAN+rVV10 relaxation (8 atoms, 160 k-points, 6 steps): 9 s on 16 vCPUs (AMD EPYC).", "r²SCAN+rVV10 single point with band energies, 3 runs (8 atoms, 48 k-points): from 5 s (bands at 15 k-points) to 9 s (bands at 68 k-points) on 4 vCPUs (AMD EPYC), summing to 21 s.", "r²SCAN+rVV10+SOC single point with band energies (8 atoms, 24 k-points, bands at 13 k-points): 8 s on 16 vCPUs (AMD EPYC).", "Together these used 8.1 vCPU-minutes."]}}